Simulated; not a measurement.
{"formula": "InP", "space_group": "F-43m", "property": "a dopant's or impurity's charge states, levels and formation energy", "of": {"defect": "Si on P's site"}, "series": ["Guests on P's site in InP (F-43m)", "Si on P's site in different crystals"], "results": {"r²SCAN+rVV10": {"method": {"name": "r²SCAN+rVV10 supercell at one k-point, searched from several starting structures in PBEsol, corrected for its size, and set against HSE06's band edges, with the energies of the states that are stable or nearly so from a larger supercell of 128 atoms at four k-points", "program": "VASP 6.6.1 for the supercells and the alignment of the band edges, and our DFT code for the host's permittivities, gap in HSE06 and competing phases, with our own scripts for the search, the relaxations and the size correction", "known_error": "As it's run here, 23 levels of single acceptors were 0.20 eV from measured ones on average, or 48% of their mean depth, and mostly too deep. It gave no value for 1 more, which may be the harder ones. The tests of the method as it's run here weren't blind: the calculation, and our rules for which values count, were refined after results on those cases had been seen, though nothing was fitted to them. With earlier builds and no larger supercell, a blind test missed our pass mark on 15 acceptors, whose depths were 0.20 eV from measured ones on average (75% of the mean depth), and mostly too large. Formation energies were checked only for 8 interstitial 3d metals in Si, and were 0.43 eV (16%) from measured ones on average, and mostly too low.", "formation_energies": "They are VASP's, all raised by 0.01 eV, which is our DFT code's difference from it on single points at a charge of −1, each with its own elements. That is because VASP's PAW files here are lighter."}, "values": {"host_band_gap_in_HSE06_eV": 1.42, "stable_charges": [0, -1], "further_charges_may_be_stable": true, "transition_levels": [{"charges": "0/-1", "above_valence_band_eV": 0.19, "below_conduction_band_eV": 1.22}], "formation_energy_with_fermi_level_at_valence_band_top_eV": {"0": 1.57, "-1": 1.76}, "formation_energy_with_fermi_level_in_mid_gap_eV": 1.06, "growth_for_these_energies": {"favours_the_defect": "most", "chemical_potentials_from_elements_at_0_K_eV": {"Si": 0.0, "P": -0.71}, "in_equilibrium_with": ["elemental In", "elemental Si"]}, "unpaired_electrons": {"0": 1, "-1": 0}}, "bader_charges": {"method": "Bader's partition of r²SCAN+rVV10's density in our DFT code, on VASP's structures and spins, in units of e. They are usually much smaller than formal charges.", "by_the_cell's_charge": {"0": {"guest": -0.41, "atom_that_it_replaces": -0.97, "nearest_neighbours": [{"element": "In", "count": 4, "mean_charge": 0.78, "in_the_perfect_crystal": 0.97}]}, "−1": {"guest": -0.45, "atom_that_it_replaces": -0.97, "nearest_neighbours": [{"element": "In", "count": 4, "mean_charge": 0.77, "in_the_perfect_crystal": 0.97}]}}}, "second_code": {"method": "Our DFT code repeated the stable states in r²SCAN+rVV10 as single points on VASP's structures and spins, with its own PAW files and its own energies of the elements. It then searched each for a lower electronic state, with the spin free and the atoms held. The structures, the band edges, any change in a larger supercell and any hydrogen-like estimate are taken from the first calculation, so those aren't checked.", "levels_above_valence_band": {"(0/−1)": {"VASP_eV": 0.19, "dft_eV": 0.19, "difference_as_percent_of_the_gap": -0.4}}, "formation_energy_from_the_elements_in_mid_gap": {"VASP_eV": 1.76, "dft_eV": 1.76, "difference_as_percent": 0.3}, "search_by_charge": {"0": "It found no state more than 0.05 eV lower.", "−1": "It found no state more than 0.05 eV lower."}}}, "HSE06": {"method": {"name": "HSE06 supercell at one k-point, with the atoms relaxed from where r²SCAN+rVV10 left them after a search in PBEsol, and corrected for its size, with r²SCAN+rVV10's changes of energy in a larger supercell of 128 atoms at four k-points", "program": "Our DFT code, after the semilocal runs in VASP 6.6.1, with our own scripts for the search, the relaxations and the size correction", "known_error": "As it's run here, 22 levels of single acceptors were 0.12 eV from measured ones on average, or 29% of their mean depth. It gave no value for 2 more, which may be the harder ones. The tests of the method as it's run here weren't blind: the calculation, and our rules for which values count, were refined after results on those cases had been seen, though nothing was fitted to them."}, "values": {"host_band_gap_eV": 1.42, "stable_charges": [0, -1], "further_charges_may_be_stable": true, "transition_levels": [{"charges": "0/-1", "above_valence_band_eV": 0.3, "below_conduction_band_eV": 1.11}], "capture_of_a_carrier": {"charge_before": 0, "captures": "electron", "zero_phonon_line_eV": 1.11, "relaxation_energy_eV": 0.18, "mean_phonon_energy_meV": 29, "huang_rhys_factor": 6.1, "classical_barrier_to_nonradiative_capture_eV": 1.25, "emission_peak_if_radiative_eV": 0.94, "emission_width_at_300_K_eV": 0.24}}}, "DD-RSH-CAM": {"method": {"name": "DD-RSH-CAM supercell at one k-point, with the atoms relaxed from where r²SCAN+rVV10 left them after a search in PBEsol, and also from where the other hybrid did, and corrected for its size, with r²SCAN+rVV10's changes of energy in a larger supercell of 128 atoms at four k-points", "program": "Our DFT code, after the semilocal runs in VASP 6.6.1, with our own scripts for the search, the relaxations and the size correction", "known_error": "As it's run here, 20 levels of single acceptors were 0.53 eV from measured ones on average, or 122% of their mean depth, and mostly too deep. We count that as a miss. It gave no value for 4 more, which may be the harder ones. The tests of the method as it's run here weren't blind: the calculation, and our rules for which values count, were refined after results on those cases had been seen, though nothing was fitted to them."}, "values": {"host_band_gap_eV": 1.45, "stable_charges": [1, 0, -1], "transition_levels": [{"charges": "+1/0", "above_valence_band_eV": 0.18, "below_conduction_band_eV": 1.27}, {"charges": "0/-1", "above_valence_band_eV": 0.39, "below_conduction_band_eV": 1.06}]}}}, "formation_energy_from_the_elements_in_mid_gap": {"about": "The guest comes from its element at 0 K, and any atom that it replaces returns to its own, so no compound limits their chemical potentials. The Fermi level is in the middle of HSE06's gap, and each method has its own lowest charge there. The elements have r²SCAN's structures and magnetic orders in each method, but for weak moments and moves worth under 0.05 eV, and any change that r²SCAN found in a larger supercell is added in each. Unless it's noted otherwise, the r²SCAN and rev-vdW-DF2 values are VASP's, shifted by our DFT code's difference from it on single points in r²SCAN. The HSE06 value comes from the same code and supercells as its levels, with no dispersion forces. The rev-vdW-DF2 value comes from single points in VASP on r²SCAN's structures and spins, at each charge within 0.5 eV of the lowest in r²SCAN. HSE06's and rev-vdW-DF2's formation energies haven't been checked against measurements.", "r²SCAN+rVV10": {"program": "VASP, shifted towards our DFT code", "charge": -1, "energy_eV": 1.76}, "HSE06": {"program": "our DFT code", "charge": -1, "energy_eV": 1.8, "by_charge_with_fermi_level_at_valence_band_top_eV": {"0": 2.21, "−1": 2.51}}, "rev-vdW-DF2": {"program": "VASP, shifted towards our DFT code", "charge": -1, "energy_eV": 1.55}, "agreement": {"on_the_sign": "they agree", "spread_eV": 0.25, "spread_as_percent_of_the_mean_size": 15}}, "explaining_quantities": {"about": "These are for the first supercell, and the charges that came out stable, except those whose energy is only an estimate. Each functional relaxes from the last one's structure, and stops once it's predicted to gain under 8 meV more (16 in r²SCAN, after its first step), so distances may be a few hundredths of an Å off its own minimum, or still the last one's. One k-point can split bonds that should be equal, by as much as 6% for a soft centre in a narrow gap, and so a splitting of that size doesn't show a real distortion. A guest's move off its site may be false too. Orbitals are Kohn–Sham ones at the supercell's one k-point, which misses the band edges, and count from that functional's own valence-band top with no correction for the cell's charge, so they aren't transition levels. The nearest atoms needn't all be bonded.", "host_band_edges_on_r²SCAN+rVV10's_structure_with_the_mean_potentials_aligned": {"r²SCAN+rVV10": {"valence_band_top_eV": 0.0, "conduction_band_bottom_eV": 1.06}, "HSE06": {"valence_band_top_eV": -0.24, "conduction_band_bottom_eV": 1.18}}, "host_static_permittivity_in_r²SCAN_principal_values": [12.5, 12.5, 12.5], "r²SCAN+rVV10": {"moments_and_shares": "within VASP's atomic spheres", "nearest_atoms_of_the_replaced_atom_Å": {"In": [2.55, 2.55, 2.55, 2.55]}, "by_charge": {"0": {"no_atom_moved_in_this_functional": true, "nearest_atoms_Å": {"In": [2.51, 2.52, 2.56, 2.56]}, "guest_off_its_site_Å": 0.02, "largest_move_of_a_host_atom_Å": 0.04, "the_cell's_moment_μB": 1, "moment_on_the_guest_μB": 0.08, "highest_filled_orbital": {"eV": 0.01, "percent_on_the_guest": 7}, "lowest_empty_orbital": {"eV": 0.21, "percent_on_the_guest": 12}}, "-1": {"no_atom_moved_in_this_functional": true, "nearest_atoms_Å": {"In": [2.52, 2.52, 2.52, 2.52]}, "guest_off_its_site_Å": 0.02, "largest_move_of_a_host_atom_Å": 0.04, "the_cell's_moment_μB": 0, "highest_filled_orbital": {"eV": 0.14, "percent_on_the_guest": 10}, "lowest_empty_orbital": {"eV": 2.17, "percent_on_the_guest": 0}}}}, "HSE06": {"moments_and_shares": "Hirshfeld's and Voronoi's, in our DFT code", "nearest_atoms_of_the_replaced_atom_Å": {"In": [2.55, 2.55, 2.55, 2.55]}, "by_charge": {"0": {"nearest_atoms_Å": {"In": [2.53, 2.53, 2.6, 2.6]}, "guest_off_its_site_Å": 0.03, "largest_move_of_a_host_atom_Å": 0.07, "the_cell's_moment_μB": 1, "moment_on_the_guest_μB": 0.24, "highest_filled_orbital": {"eV": -0.05, "percent_on_the_guest": 8}, "lowest_empty_orbital": {"eV": 0.51, "percent_on_the_guest": 23}}, "-1": {"no_atom_moved_in_this_functional": true, "nearest_atoms_Å": {"In": [2.52, 2.52, 2.52, 2.52]}, "guest_off_its_site_Å": 0.02, "largest_move_of_a_host_atom_Å": 0.04, "the_cell's_moment_μB": 0, "highest_filled_orbital": {"eV": 0.09, "percent_on_the_guest": 14}, "lowest_empty_orbital": {"eV": 2.62, "percent_on_the_guest": 0}}}}, "DD-RSH-CAM": {"moments_and_shares": "Hirshfeld's and Voronoi's, in our DFT code", "nearest_atoms_of_the_replaced_atom_Å": {"In": [2.55, 2.55, 2.55, 2.55]}, "by_charge": {"+1": {"nearest_atoms_Å": {"In": [2.53, 2.53, 2.65, 2.66]}, "guest_off_its_site_Å": 0.05, "largest_move_of_a_host_atom_Å": 0.12, "the_cell's_moment_μB": 0, "highest_filled_orbital": {"eV": -0.28, "percent_on_the_guest": 20}, "lowest_empty_orbital": {"eV": 0.46, "percent_on_the_guest": 18}}, "0": {"nearest_atoms_Å": {"In": [2.54, 2.54, 2.6, 2.6]}, "guest_off_its_site_Å": 0.02, "largest_move_of_a_host_atom_Å": 0.07, "the_cell's_moment_μB": 1, "moment_on_the_guest_μB": 0.23, "highest_filled_orbital": {"eV": -0.04, "percent_on_the_guest": 9}, "lowest_empty_orbital": {"eV": 0.66, "percent_on_the_guest": 23}}, "-1": {"no_atom_moved_in_this_functional": true, "nearest_atoms_Å": {"In": [2.52, 2.52, 2.52, 2.52]}, "guest_off_its_site_Å": 0.02, "largest_move_of_a_host_atom_Å": 0.04, "the_cell's_moment_μB": 0, "highest_filled_orbital": {"eV": 0.11, "percent_on_the_guest": 15}, "lowest_empty_orbital": {"eV": 2.71, "percent_on_the_guest": 0}}}}}, "structure": {"host": {"relaxed_in": "r²SCAN+rVV10", "relaxed_by": "our DFT code", "cell": {"a": 5.886}, "sites": [["In", "4a", 0, 0, 0], ["P", "4c", 0.25, 0.25, 0.25]], "starting_structure": "a measured one from the Crystallography Open Database"}, "defect_in_r²SCAN+rVV10": {"supercell_vectors_Å": [[-8.829, 0.0, 8.829], [0.0, 8.829, 8.829], [-8.829, 8.829, 0.0]], "the_16_nearest_atoms_from_the_guest_by_charge_Å": {"0": [["In", -1.45, -1.45, -1.45], ["In", 1.46, -1.44, 1.46], ["In", -1.45, 1.52, 1.47], ["In", 1.46, 1.52, -1.45], ["P", -2.93, 0.01, 2.95], ["P", -2.94, -0.01, -2.94], ["P", 2.95, 0.01, -2.93], ["P", 0.0, -2.95, -2.94], ["P", -2.94, -2.95, 0.0], ["P", 2.95, -2.95, 0.02], ["P", 2.95, -0.01, 2.95], ["P", 0.02, -2.95, 2.96], ["P", -2.94, 2.96, 0.01], ["P", 0.01, 2.96, -2.94], ["P", 2.96, 2.96, 0.01], ["P", 0.01, 2.96, 2.96]], "-1": [["In", -1.44, -1.47, -1.44], ["In", -1.46, 1.43, 1.46], ["In", 1.44, -1.47, 1.44], ["In", 1.46, 1.43, -1.46], ["P", 0.02, 2.92, -2.94], ["P", -2.95, 2.93, 0.02], ["P", -0.01, 2.93, 2.95], ["P", 2.95, 2.93, -0.01], ["P", -2.94, -0.04, -2.94], ["P", 2.94, -0.04, 2.94], ["P", -2.96, -0.02, 2.95], ["P", -0.01, -2.97, -2.94], ["P", 2.96, -0.02, -2.96], ["P", 2.95, -2.97, 0.01], ["P", 0.01, -2.97, 2.95], ["P", -2.95, -2.97, -0.01]]}}}, "notes": {"on all the methods": ["Charges from +1 to −1 were calculated, in a supercell of 54 atoms whose images lie 12.5 Å apart. There, at one mean-value k-point, away from Γ, VASP relaxed 21 defect structures with PBEsol, and then, with r²SCAN+rVV10, the best at each charge that the defect held. A relaxation stops, often at its first step in the second functional, once it is predicted to gain under 4 meV more in the first or 8 meV in the second (16 after its first step), and that gain is counted. One that runs out of steps may have up to 50 meV left. The size correction (after Kumagai and Oba) uses a static permittivity of 12.5. Of the structures in PBEsol, 12 began from random distortions, at charges of +1, 0 and −1. Where PBEsol left other forms near the best there, the lowest few were relaxed in r²SCAN+rVV10 too. That stage found no clearly lower state that is counted.", "Only the nearest neighbours are listed, so longer bonds may be left out.", "Every value leaves out spin–orbit coupling, which in r²SCAN+rVV10 narrows the host's gap by 0.03 eV (3%).", "The host was relaxed with its symmetry kept. On a coarser k-mesh that both codes took, VASP's gap with the supercell's PAW files differs from our DFT code's in HSE06 by −0.004 eV (−0.2%), and in DD-RSH-CAM by −0.016 eV (−1.1%).", "DD-RSH-CAM's share of exact exchange comes from the electronic permittivity in r²SCAN, and wasn't made self-consistent. Fitted to the screening in the random-phase approximation on r²SCAN's bands, its inverse range is 1.20 Å⁻¹.", "The search can still miss a lower structure. In 91 settled defects of a random sample, twelve further random starting structures at each charge that they held lowered the least energy at some Fermi level by over 0.1 eV in 11, in r²SCAN's first supercell. The median of those falls was 0.4 eV (17% of the gap), and the largest 1.9 eV. Counting unstable charges too, 27 of 424 states fell by over 0.1 eV. This record's values include no such further random structures.", "To scale any error here, 0.1 eV is 7.1% of this crystal's gap in HSE06. The tests and other runs of ours that the methods' notes cite mostly used earlier builds of the programs."], "on r²SCAN+rVV10": ["Unless it is said below, a deep level stays put while those edges move, so its depth changes by that edge's shift.", "With r²SCAN+rVV10, VASP also relaxed the states that are stable or nearly so in a larger supercell, of 128 atoms whose images lie 16.6 Å apart, and corrected them likewise. That changed their energies by −0.02 eV at +1, +0.06 eV at 0 and −0.03 eV at −1. In that cell they and the perfect crystal were last relaxed with four k-points in place of one, which by itself changed their energies by up to 0.01 eV, except that a state with a trapped or a widely spread carrier kept one, and takes that change from a state without it. The results include those changes, while the structures and the relaxation that follows a capture are the first cell's. Any other charge takes the change of the nearest one that was repeated. Counting from the valence-band top, the first cell alone gave (0/−1) at 0.28 eV.", "At a charge of 0 the hole has a wide orbital made of the band's own states, so that hole's energy is counted from the valence-band top, and moves with it from r²SCAN to HSE06.", "At a charge of −1, it has 4 In at 2.52 Å, where P had 4 In at 2.55 Å. At a charge of 0, with one unpaired electron and 46% of the atoms' spin on one Si, two P and two In, it has 4 In at 2.51 to 2.56 Å, where P had 4 In at 2.55 Å.", "The following capture's numbers are only for information, and aren't settled, since a carrier has a wide orbital, which so small a cell confines. At a charge of 0 the defect can capture an electron from the conduction-band bottom, which frees 1.22 eV. The atoms then move, by 1.1 amu^½ Å in mass-weighted distance, and give 0.09 eV to phonons, so the emission peaks at 1.13 eV. Of that relaxation, 0.04 eV is the correction for the cell's size, mostly for the ions' polarisation beyond it. The motion and its forces are only those within the cell. They relax too little within the cell for the phonons' energy to be told from noise, but by a classical estimate the band is 0.16 eV wide at half its height at 300 K. As it came, that energy is 31 meV, for a Huang–Rhys factor of 2.9, which is only for information. The two states' parabolas cross 3.6 eV up, which is the classical barrier to capture without light. Any error in HSE06's gap passes into these energies.", "These further numbers aren't settled. A state at a charge of +1 isn't counted, since a carrier is too loosely held for this method to be trusted on its energy. If it is counted, then by r²SCAN+rVV10's own states, at +1, 0 and −1, (+1/0) lies 0.06 eV above the valence-band top. A carrier in a wide orbital is counted from its band edge there, and moves with it from r²SCAN to HSE06. The energy of a hole in a wide orbital depends on the cell. At its one k-point, the perfect crystal's highest filled level lies 0.09 eV below the valence-band top. At a charge of 0 the search for a trapped hole found one that is bound by 0.47 eV, but only 16% of it lies on its leading atom. The distortion that traps the hole costs 0.16 eV, so that its light would peak at 0.78 eV.", "The chemical potentials rest on energies at 0 K in r²SCAN+rVV10, by our DFT code, of the elements, the host and any competing phases, each relaxed within its symmetry and searched for lower magnetic states in small cells. Those phases were picked from lists of known and predicted crystals by earlier calculations and learned potentials' estimates, so one may have been missed. Unmeasured cells that seem to be only the host with a little of the guest weren't counted."], "on HSE06": ["Our DFT code then relaxed the perfect cell and four of the defect's structures in HSE06, on the same lattice but without dispersion forces. The perfect cell's atoms hardly moved. The valence-band top is the perfect cell's highest level, moved by HSE06's step from its k-point to the true top, and the gap of 1.4 eV is HSE06's by our DFT code.", "At each structure's end our DFT code searched for a lower electronic state, with the net spin free. The atoms were held in that search, so it can miss a state that is lower only once they have moved. For the states that count it found none more than 0.03 eV lower.", "With r²SCAN+rVV10, VASP also relaxed the states that are stable or nearly so in a larger supercell, of 128 atoms whose images lie 16.6 Å apart, and corrected them likewise. That changed their energies by −0.02 eV at +1, +0.06 eV at 0 and −0.03 eV at −1. In that cell they and the perfect crystal were last relaxed with four k-points in place of one, which by itself changed their energies by up to 0.01 eV, except that a state with a trapped or a widely spread carrier kept one, and takes that change from a state without it. HSE06 wasn't run in that cell, and its energies at those charges are given the same changes. Any other charge takes the change of the nearest one that was repeated.", "As the Fermi level rises through the gap, the defect's charge goes from 0 to −1. (0/−1) lies 0.30 eV above the valence-band top and 1.11 eV below the conduction-band bottom. No positive state was found to be stable in the gap (though the crossing (+1/0) lies only 0.04 eV inside the valence band).", "Counting from the valence-band top, the study from r²SCAN+rVV10's energies, in the same gap, has (0/−1) at 0.19 eV.", "At a charge of −1, it has 4 In at 2.52 Å, where P had 4 In at 2.55 Å. At a charge of 0, with one unpaired electron and 46% of the atoms' spin on one Si and two P, it has 4 In at 2.53 to 2.60 Å, where P had 4 In at 2.55 Å.", "The defect's own relaxation in HSE06 gained 0.04 eV at +1, 0.02 eV at 0 and 0.00 eV at −1.", "At a charge of 0 the defect can capture an electron from the conduction-band bottom, which frees 1.11 eV. The atoms then move, by 1.8 amu^½ Å in mass-weighted distance, and give 0.18 eV to phonons, so the emission peaks at 0.94 eV. Of that relaxation, 0.05 eV is the correction for the cell's size, mostly for the ions' polarisation beyond it. The motion and its forces are only those within the cell. By the forces that set off that motion, the phonons' mean energy is 29 meV, and so the Huang–Rhys factor is 6.1. That makes the band 0.17 eV wide at half its height in the cold, and 0.24 eV at 300 K. The two states' parabolas cross 1.3 eV up, which is the classical barrier to capture without light. Any error in HSE06's gap passes into these energies. Stiff modes rule the phonons' mean energy, so the Huang–Rhys factor is a lower bound. This hybrid's light, as it's calculated here, wasn't checked against measurement. This capture's relaxation rests on one k-point in the first supercell, and has no usable check on more. ", "These further numbers aren't settled. Another state at a charge of +1 isn't counted, since a carrier is held only weakly or loosely, and a distortion that wasn't calculated might trap it. If it is counted, then by HSE06's own states, at +1, 0 and −1, (+1/0) lies 0.09 eV above the valence-band top."], "on DD-RSH-CAM": ["Our DFT code then relaxed the perfect cell and five of the defect's structures in DD-RSH-CAM, on the same lattice but without dispersion forces. The perfect cell's atoms hardly moved. The valence-band top is the perfect cell's highest level, moved by DD-RSH-CAM's step from its k-point to the true top, and the gap of 1.5 eV is DD-RSH-CAM's by our DFT code. DD-RSH-CAM's share of exact exchange falls from 100% at short range to 10% at long range, which is the inverse of the crystal's electronic permittivity, and is half way between at 0.4 Å.", "At each structure's end our DFT code searched for a lower electronic state, with the net spin free. The atoms were held in that search, so it can miss a state that is lower only once they have moved. At a charge of +1 the state that counts is that search's, with no net spin, and lies 0.11 eV below the state with two unpaired electrons from which the search began, which is part of its gain on relaxing.", "At a charge of +1 the defect was also relaxed from the structure and spin that it has in HSE06, which gave no clearly lower state that it holds tightly.", "With r²SCAN+rVV10, VASP also relaxed the states that are stable or nearly so in a larger supercell, of 128 atoms whose images lie 16.6 Å apart, and corrected them likewise. That changed their energies by −0.02 eV at +1, +0.06 eV at 0 and −0.03 eV at −1. In that cell they and the perfect crystal were last relaxed with four k-points in place of one, which by itself changed their energies by up to 0.01 eV, except that a state with a trapped or a widely spread carrier kept one, and takes that change from a state without it. DD-RSH-CAM wasn't run in that cell, and its energies at those charges are given the same changes. Any other charge takes the change of the nearest one that was repeated.", "Counting from the valence-band top, the study from r²SCAN+rVV10's energies, in HSE06's gap of 1.4 eV, has (0/−1) at 0.19 eV. That puts (0/−1) 1.22 eV below HSE06's conduction-band bottom.", "At a charge of −1, it has 4 In at 2.52 Å, where P had 4 In at 2.55 Å. At a charge of 0, with one unpaired electron and 46% of the atoms' spin on one Si and two P, it has 4 In at 2.54 to 2.60 Å, where P had 4 In at 2.55 Å. At a charge of +1, it has 4 In at 2.53 to 2.66 Å, where P had 4 In at 2.55 Å.", "The defect's own relaxation in DD-RSH-CAM gained 0.15 eV at +1, 0.02 eV at 0 and 0.00 eV at −1.", "The atoms then move, by 1.8 amu^½ Å in mass-weighted distance, and give 0.17 eV to phonons, so the emission peaks at 0.89 eV. Of that relaxation, 0.05 eV is the correction for the cell's size, mostly for the ions' polarisation beyond it. The motion and its forces are only those within the cell. By the forces that set off that motion, the phonons' mean energy is 29 meV, and so the Huang–Rhys factor is 5.9. That makes the band 0.17 eV wide at half its height in the cold, and 0.23 eV at 300 K. The two states' parabolas cross 1.2 eV up, which is the classical barrier to capture without light. Any error in DD-RSH-CAM's gap passes into these energies. Stiff modes rule the phonons' mean energy, so the Huang–Rhys factor is a lower bound. This hybrid's light, as it's calculated here, wasn't checked against measurement. This capture's relaxation rests on one k-point in the first supercell, and has no usable check on more. ", "The charge 0 is stable by only 0.11 eV, which is within this method's error, so it may not be stable at all."]}, "run_times": ["HSE06 single point, with a search for lower states, in our DFT code (54 atoms): 141 s on 8 vCPUs (AMD EPYC).", "HSE06 relaxation, with a search for lower states, in our DFT code (54 atoms): 51 s on 8 vCPUs (AMD EPYC).", "HSE06 band edges of the host in our DFT code (2 atoms): 5 s on 16 vCPUs (AMD EPYC).", "HSE06 relaxation, with a search for lower states, in our DFT code, 4 runs (54 atoms): 10 to 30 s each on one H200.", "DD-RSH-CAM single point, with a search for lower states, in our DFT code (54 atoms): 185 s on 8 vCPUs (AMD EPYC).", "DD-RSH-CAM relaxation, with a search for lower states, in our DFT code (54 atoms): 76 s on 8 vCPUs (AMD EPYC).", "DD-RSH-CAM band edges of the host in our DFT code (2 atoms): 6 s on 16 vCPUs (AMD EPYC).", "DD-RSH-CAM relaxation, with a search for lower states, in our DFT code, 5 runs (54 atoms): 15 to 32 s each on one H200.", "HSE06 single point, with a search for lower states, in our DFT code (54 atoms): 12 s on one H200.", "DD-RSH-CAM single point, with a search for lower states, in our DFT code (54 atoms): 14 s on one H200.", "HSE06 single point of a reference in our DFT code, 2 runs (2 to 4 atoms): 7 to 9 s each on 8 vCPUs (AMD EPYC).", "r²SCAN+rVV10 single point, with a search for lower states, in our DFT code, 3 runs (54 atoms): 41 to 88 s each on 8 vCPUs (AMD EPYC).", "r²SCAN+rVV10 single point of a reference in our DFT code, 2 runs (2 to 4 atoms): 5 s each on 8 vCPUs (AMD EPYC)."]}